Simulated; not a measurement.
{"formula": "W2MoCr", "space_group": "P4/mmm", "property": "relaxed structure and formation energy", "method": {"name": "r²SCAN", "program": "dft", "known_error": "On magnetic metals in our tests, it missed measured formation enthalpies by 0.08 eV per atom and volumes by 2% on average. Its competing phases and elements may have used any of our builds. Put on one zero, their energies agreed within 0.13 meV per atom in nine of ten, but about one magnetic run in fifty ended in another state."}, "notes": ["A learned potential took the relaxation's first steps, and DFT finished it. No distortion of lower symmetry was looked for, except any that an order of spins or orbitals brings, so the crystal may be unstable against one.", "The values with spin–orbit coupling rest on a further run, with no atom moved and the spins started along c. All the others leave it out.", "The hull is built from a list of measured and predicted phases of these elements, in the same method. Most of those were relaxed by a learned potential and then loosely by DFT, which in a few left the potential's cell as it was.", "In our tests the cohesive energies of 22 transition metals missed by 0.4 eV per atom on average, and a compound carries its elements' errors in proportion.", "The states at the Fermi level are averaged over about 0.1 eV.", "The formation energy is relative to bcc W, bcc Mo and antiferromagnetic bcc Cr.", "Our list of phases has no other structure of this formula, so none was compared.", "r²SCAN puts the magnetic metals Cr, Fe and Co too low in energy beside many of their compounds, so one that has been made can seem unstable, most of all where that element is among its competing phases. In our tests, the formation energies of CoSb, Co₂P, Zr₂Co, HfCo₂, FeGe, FeSi and Cr₃Si lay about 0.1 to 0.2 eV per atom above measured ones, but those of Pt's alloys with Cr or Fe (CrPt₃, FePt, FePt₃ and Fe₃Pt) lay about as far below."], "caution": "Some of these results are doubtful; see the notes after them.", "values": {"formation_energy_eV_per_atom": 0.105, "energy_above_hull_meV_per_atom": 109, "cohesive_energy_eV_per_atom": 6.16, "band_gap_eV": 0.0, "states_at_fermi_level_per_eV_per_atom": 0.51, "unenhanced_sommerfeld_coefficient_mJ_per_K2_per_mol_of_atoms": 1.21, "density_g_per_cm3": 14.51, "volume_Å3_per_atom": 14.75, "magnetic_order": "ferromagnetic", "kind_of_order_is_decided_in_this_method": false, "net_moment_μB_per_formula_unit": 0.09, "formation_energy_with_spin_orbit_eV_per_atom": 0.112, "band_gap_with_spin_orbit_eV": 0.0, "states_at_fermi_level_with_spin_orbit_per_eV_per_atom": 0.47, "dimensions_of_bonding": 3, "is_polar": false, "nearest_neighbours_Å": {"W–Cr": 2.64, "W–Mo": 2.71}, "neighbours": {"W": "4 Cr at 2.64 Å, 4 Mo at 2.71 Å and 6 W (1 at 2.98, 4 at 3.09 and 1 at 3.20 Å)", "Mo": "8 W at 2.71 Å, 2 Cr at 3.09 Å and 4 Mo at 3.09 Å", "Cr": "8 W at 2.64 Å, 2 Mo at 3.09 Å and 4 Cr at 3.09 Å"}, "lowest_mixture_of_other_formulas": [{"formula": "WMo", "space_group": "Pm-3m", "share_of_atoms": 0.417, "formation_energy_eV_per_atom": -0.008, "structure_is_from": "OQMD"}, {"formula": "W7Mo", "space_group": "R-3m", "share_of_atoms": 0.333, "formation_energy_eV_per_atom": -0.003, "structure_is_from": "Alexandria"}, {"formula": "Cr", "share_of_atoms": 0.25}], "energy_above_that_mixture_meV_per_atom": 109}, "structure": {"cell": {"a": 3.09, "c": 6.178}, "sites": [["W", "2g", 0, 0, 0.2589], ["Mo", "1c", 0.5, 0.5, 0], ["Cr", "1d", 0.5, 0.5, 0.5]], "relaxed_in": "r²SCAN", "before_relaxation": {"source": "a calculated one from the Alexandria database", "space_group": "P4/mmm", "cell": {"a": 3.109, "c": 6.215}, "sites": [["W", "2g", 0, 0, 0.2591], ["Mo", "1c", 0.5, 0.5, 0], ["Cr", "1d", 0.5, 0.5, 0.5]]}}, "notes_on_the_results": {"notes": ["The magnetic order is undecided, since the lowest states are too close to rank with confidence. DFT often gives a metal weak moments that the real one lacks, so this one's may not be real."]}, "run_times": {"relaxation_and_ground_state": ["The learned potential PET-OMat, first guess at the structure, which DFT may not use (4 atoms): 9 s on 4 vCPUs (AMD EPYC).", "r²SCAN single point, 8 runs: from 6 s (4 atoms, 144 k-points, spin-polarised) to 18 s (8 atoms, 256 k-points, spin-polarised, light settings) on 4 vCPUs (AMD EPYC), summing to 1.7 min.", "r²SCAN single point (16 atoms, 128 k-points, spin-polarised, light settings): 11 s on 16 vCPUs (AMD EPYC).", "r²SCAN relaxation, 4 runs (4 atoms, spin-polarised): from 15 s (576 k-points, 4 steps) to 31 s (512 k-points, 8 steps) on 4 vCPUs (AMD EPYC), summing to 85 s.", "r²SCAN relaxation, 3 runs (4 atoms, 3,584 k-points, 5 steps): from 12 s to 24 s (spin-polarised) on 16 vCPUs (AMD EPYC), summing to 56 s.", "r²SCAN single point, 5 runs (spin-polarised, light settings): from 15 s (4 atoms, 486 k-points) to 1.8 min (8 atoms, 256 k-points) on 4 vCPUs (AMD EPYC), summing to 3.2 min.", "r²SCAN single point with band energies (4 atoms, 3,584 k-points, bands at 325 k-points, spin-polarised): 16 s on 16 vCPUs (AMD EPYC).", "r²SCAN single point with density of states (4 atoms, 2,744 k-points, spin-polarised): 15 s on 16 vCPUs (AMD EPYC).", "r²SCAN+SOC single point with density of states (4 atoms, 2,744 k-points): 26 s on 16 vCPUs (AMD EPYC).", "Together these used 59 vCPU-minutes."]}}